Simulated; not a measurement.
{"series": "RuH*, on the clean faces of conductors", "what_changes": "the face", "about": "These values are gathered from the members' own records, and the series may have further members that aren't given here. A pair of members is compared in the methods that have both. The methods disagree on it if two put it in opposite orders, each by more than any stated margin, and it's otherwise too close to tell if one is within that margin. Signs are counted likewise. A percentage is null where the mean size is within the margin. Agreement between methods doesn't show that they're right.", "quantities": [{"quantity": "the energy of Ru(solid) + 0.5 H2(g) → RuH*, in eV", "methods_and_checks": ["Plane-wave PAW DFT. rev-vdW-DF2 made the structures and vibrations, from starts that learned potentials proposed, and r²SCAN+rVV10, optB88-vdW and RPBE are single points on those structures. optB88-vdW is close kin to rev-vdW-DF2, so their agreement shows little, and RPBE has no dispersion, so it binds large fragments too weakly. A star marks what is adsorbed. Each fragment is alone in its cell on a clean face, where a film that grows is crowded and rough. Energies are electronic, with no zero-point energy unless they say so. Against 9 binding energies of H, O and small molecules on Ru, Rh and Ir, derived from measurements, the mean absolute error was 0.33 eV (29% of the mean size) in rev-vdW-DF2, 0.49 (43%) in r²SCAN+rVV10, 0.33 (29%) in optB88-vdW and 0.29 (25%) in RPBE. In rev-vdW-DF2, all of them were too strong. RPBE's error is mostly that of NH₃ and two alkanes, which it binds too weakly or not at all. In rev-vdW-DF2, 7 differences between them of over 0.2 eV (0.61 on average) were 25% off, and 100% had the right sign. So rev-vdW-DF2 missed our pass mark (0.2 eV and 25%, with differences under 50% off and 85% right in sign). Trends between faces are barely tested. No measured case had a halogen, a precursor or a large ligand, or was on Mo or a compound. In all 26 whole reactions that were checked against tabulated enthalpies (of metal halides, carbonyls and RuO₄), all four methods put the way from the gaseous precursor to the film too far uphill, by a mean 1.6 to 1.9 eV a molecule (47% to 57% of the mean size). Their spread doesn't show this error, and how it's shared among the steps is unknown."], "members": [{"member": "CsCl-type RuSi(110)", "rev-vdW-DF2": 1.38, "r²SCAN+rVV10": 1.3, "optB88-vdW": 1.34, "RPBE": 1.31}, {"member": "Ru(0001)", "rev-vdW-DF2": 0.96, "r²SCAN+rVV10": 0.88, "optB88-vdW": 0.93, "RPBE": 0.97}, {"member": "RuAl(100)", "rev-vdW-DF2": 1.1, "r²SCAN+rVV10": 1.24, "optB88-vdW": 0.98, "RPBE": 0.79}, {"member": "RuAl(110)", "rev-vdW-DF2": 1.26, "r²SCAN+rVV10": 1.18, "optB88-vdW": 1.21, "RPBE": 1.19}], "agreement": {"margin": 0.05, "all methods but RPBE": {"on_each_member's_sign": {"agree": 4, "disagree": 0}, "on_each_pair's_order": {"agree": 4, "disagree": 1, "too_close_to_tell": 1}}, "all methods": {"on_each_member's_sign": {"agree": 4, "disagree": 0}, "on_each_pair's_order": {"agree": 4, "disagree": 2}}, "r²SCAN+rVV10 against rev-vdW-DF2": {"on_each_member's_sign": {"agree": 4, "disagree": 0}, "on_each_pair's_order": {"agree": 5, "disagree": 1}, "mean_difference": -0.025, "mean_absolute_difference_as_percent_of_the_mean_size": 8.1, "mean_absolute_difference_in_changes_between_members_as_percent_of_their_mean_size": 46.5}, "optB88-vdW against rev-vdW-DF2": {"on_each_member's_sign": {"agree": 4, "disagree": 0}, "on_each_pair's_order": {"agree": 5, "disagree": 0, "too_close_to_tell": 1}, "mean_difference": -0.06, "mean_absolute_difference_as_percent_of_the_mean_size": 5.1, "mean_absolute_difference_in_changes_between_members_as_percent_of_their_mean_size": 19.7}, "RPBE against rev-vdW-DF2": {"on_each_member's_sign": {"agree": 4, "disagree": 0}, "on_each_pair's_order": {"agree": 5, "disagree": 1}, "mean_difference": -0.11, "mean_absolute_difference_as_percent_of_the_mean_size": 9.8, "mean_absolute_difference_in_changes_between_members_as_percent_of_their_mean_size": 67.6}}}]}